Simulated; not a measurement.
{"formula": "V4MoCr3", "space_group": "Pmmm", "property": "relaxed structure and formation energy", "method": {"name": "r²SCAN", "program": "dft", "known_error": "On magnetic metals in our tests, it missed measured formation enthalpies by 0.08 eV per atom and volumes by 2% on average. Its competing phases and elements may have used any of our builds. Put on one zero, their energies agreed within 0.13 meV per atom in nine of ten, but about one magnetic run in fifty ended in another state."}, "notes": ["A learned potential took the relaxation's first steps, and DFT finished it. No distortion of lower symmetry was looked for, except any that an order of spins or orbitals brings, so the crystal may be unstable against one.", "The hull is built from a list of measured and predicted phases of these elements, in the same method. Most of those were relaxed by a learned potential and then loosely by DFT, which in a few left the potential's cell as it was.", "In our tests the cohesive energies of 22 transition metals missed by 0.4 eV per atom on average, and a compound carries its elements' errors in proportion.", "The states at the Fermi level are averaged over about 0.1 eV.", "A label such as V1 counts that element's sites, in the structure's order.", "The formation energy is relative to bcc V, bcc Mo and antiferromagnetic bcc Cr.", "Our list of phases has no other structure of this formula, so none was compared.", "r²SCAN puts the magnetic metals Cr, Fe and Co too low in energy beside many of their compounds, so one that has been made can seem unstable, most of all where that element is among its competing phases. In our tests, the formation energies of CoSb, Co₂P, Zr₂Co, HfCo₂, FeGe, FeSi and Cr₃Si lay about 0.1 to 0.2 eV per atom above measured ones, but those of Pt's alloys with Cr or Fe (CrPt₃, FePt, FePt₃ and Fe₃Pt) lay about as far below.", "r²SCAN can give a metal moments that are too large, or that the real one lacks, and can choose the wrong order."], "values": {"formation_energy_eV_per_atom": 0.011, "energy_above_hull_meV_per_atom": 56, "cohesive_energy_eV_per_atom": 4.34, "band_gap_eV": 0.0, "states_at_fermi_level_per_eV_per_atom": 0.96, "unenhanced_sommerfeld_coefficient_mJ_per_K2_per_mol_of_atoms": 2.27, "density_g_per_cm3": 7.2, "volume_Å3_per_atom": 13.14, "magnetic_order": "ferrimagnetic", "kind_of_order_is_decided_in_this_method": true, "net_moment_μB_per_formula_unit": 1.82, "dimensions_of_bonding": 3, "is_polar": false, "nearest_neighbours_Å": {"V–Cr": 2.53, "V–Mo": 2.57}, "neighbours": {"V1": "4 Mo at 2.57 Å, 4 Cr at 2.64 Å and 6 V (2 at 2.97 and 4 at 3.02 Å)", "V2": "8 Cr (4 at 2.53 and 4 at 2.57 Å) and 6 V (4 at 2.93 and 2 at 2.97 Å)", "V3": "6 Cr (2 at 2.53 and 4 at 2.57 Å), 2 Mo at 2.64 Å and 6 V (2 at 2.93, 2 at 2.97 and 2 at 3.02 Å)", "Mo": "8 V (4 at 2.57 and 4 at 2.64 Å), 2 Mo at 2.97 Å and 4 Cr at 3.02 Å", "Cr1": "8 V (4 at 2.53 and 4 at 2.57 Å) and 6 Cr (4 at 2.93 and 2 at 2.97 Å)", "Cr2": "8 V (2 at 2.53, 4 at 2.57 and 2 at 2.64 Å), 4 Cr (2 at 2.93 and 2 at 2.97 Å) and 2 Mo at 3.02 Å"}, "lowest_mixture_of_other_formulas": [{"formula": "V14Mo", "space_group": "P-1", "share_of_atoms": 0.375, "formation_energy_eV_per_atom": -0.04, "structure_is_from": "our own calculations"}, {"formula": "Cr", "share_of_atoms": 0.375}, {"formula": "V3Mo2", "space_group": "R-3m", "share_of_atoms": 0.25, "formation_energy_eV_per_atom": -0.121, "structure_is_by_analogy": true}], "energy_above_that_mixture_meV_per_atom": 56}, "structure": {"cell": {"a": 2.97, "b": 4.187, "c": 8.454}, "sites": [["V", "1a", 0, 0, 0], ["V", "1c", 0, 0, 0.5], ["V", "2r", 0, 0.5, 0.2582], ["Mo", "1f", 0.5, 0.5, 0], ["Cr", "1h", 0.5, 0.5, 0.5], ["Cr", "2s", 0.5, 0, 0.2578]], "relaxed_in": "r²SCAN", "before_relaxation": {"source": "a calculated one from the Alexandria database", "space_group": "Pmmm", "cell": {"a": 2.963, "b": 4.211, "c": 8.304}, "sites": [["V", "1a", 0, 0, 0], ["V", "1c", 0, 0, 0.5], ["V", "2r", 0, 0.5, 0.2605], ["Mo", "1f", 0.5, 0.5, 0], ["Cr", "1h", 0.5, 0.5, 0.5], ["Cr", "2s", 0.5, 0, 0.2567]]}}, "run_times": {"relaxation_and_ground_state": ["The learned potential PET-OMat, first guess at the structure, which DFT may not use (8 atoms): 9 s on 4 vCPUs (AMD EPYC).", "r²SCAN single point, 2 runs (8 atoms, spin-polarised): 37 s (80 k-points) and 54 s (252 k-points, light settings) on 4 vCPUs (AMD EPYC).", "r²SCAN relaxation, 7 runs: from 7 s (8 atoms, 378 k-points, 7 steps) to 65 s (16 atoms, 216 k-points, spin-polarised, 3 steps) on 16 vCPUs (AMD EPYC), summing to 4.2 min.", "r²SCAN single point, 59 runs: from 9 s (8 atoms, 288 k-points, light settings) to 1.8 min (8 atoms, 288 k-points, spin-polarised, light settings) on 4 vCPUs, summing to 40 min.", "r²SCAN single point, 6 runs (spin-polarised): from 13 s (8 atoms, 840 k-points) to 1.7 min (16 atoms, 189 k-points, light settings) on 16 vCPUs (AMD EPYC), summing to 7.2 min.", "r²SCAN single point with band energies (8 atoms, 840 k-points, bands at 366 k-points, spin-polarised): 22 s on 16 vCPUs (AMD EPYC).", "Together these used 5.9 vCPU-hours."]}}